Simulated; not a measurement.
{"material": "amorphous SiO₂/largely crystalline HfO₂ with an oxide layer of 75% Lu and 25% Nb", "family": "dipole layers between amorphous silica and largely crystalline hafnia", "design": {"dopant": "Lu", "codopant": "Nb", "share": 25}, "added_cations_1e14_per_cm2": {"Lu": 5.44, "Nb": 1.81}, "method": "Learned potentials made this structure. NEP89 quenched the two films, and PET-MAD relaxed them, and then, with every mass set to 25 u, melted the middle of the stack at 5000 K, held it at 3200 K for 4.5 ps, cooled it to 1400 K in 9 ps and then to 100 K, and relaxed it. r²SCAN at 500 eV (PAW, Γ point, dipole correction) then relaxed it for up to 12 steps, towards 0.12 eV/Å. Atoms tagged 0 stayed where the potentials put them, and those tagged 2 moved as one body. The undoped stacks' and crystalline oxides' values were calculated beforehand in the DFT code, with the same PAW files. A threshold shift is the vacuum step of a blank, which is the same stack with a layer of HfO₂, less this stack's.", "check_against_measurements": "This method missed its check: for six elements, differences between mean shifts were 0.32 V off, where 0.25 was allowed and predicting no change gives 0.44. That supports a large change's direction, and not its size. The other quantities are unchecked. No measured shift was compared for Lu. No measured shift was compared for Nb.", "limits": "There is no silicon channel, gate metal or fixed charge, and the layer was put at the interface by hand. The potentials have no explicit long-range electrostatics. PET-MAD's energies favour large dipoles more than r²SCAN's do, so it probably exaggerates differences between layers. The slab's free faces can set its gap. The melt's height is fixed by an assumed volume for each oxide, which the added thickness mostly repeats.", "note": "This is one small glass. Its step scatters from glass to glass by 0.6 to 1.2 V, depending on the layer, so only the mean of many is a prediction. A state's shares are as the DFT code divides it among the atoms, and another division would give other shares.", "zero_of_the_shifts": "The blank only adds HfO₂ to HfO₂, which should shift nothing, yet its vacuum step lies 0.26 ± 0.05 V from that of the stack with no layer, for an unknown cause. So the zero of these shifts is unsure by about that much, and those from the blank were mostly more negative than the measured ones. This layer's mean shift is negative from the blank and positive from the stack with no layer, so the calculation doesn't show which way it moves a threshold.", "threshold_shift_of_all_cells_V": {"mean": -0.088, "standard_error": 0.078, "cells": 126, "mean_from_the_stack_with_no_layer": 0.186}, "r2SCAN": {"vacuum_step_hafnia_less_silica_eV": -2.316, "slab_gap_eV": 3.79, "highest_filled_state_shares": {"Si": 0.0, "O": 0.9, "Hf": 0.01, "Lu": 0.08, "Nb": 0.0}, "lowest_empty_state_shares": {"Si": 0.01, "O": 0.36, "Hf": 0.08, "Lu": 0.02, "Nb": 0.53}, "threshold_shift_V": 0.399, "largest_force_left_eV_per_angstrom": 0.625, "dopants": {"Lu": {"effective_coordination_number": 5.37, "oxygen_bond_angstrom": 2.199, "share_of_its_oxygens_on_Si": 0.3, "share_of_its_oxygens_on_Hf": 0.65}, "Nb": {"effective_coordination_number": 4.72, "oxygen_bond_angstrom": 1.924, "share_of_its_oxygens_on_Si": 0.3, "share_of_its_oxygens_on_Hf": 0.5}}, "Si_O_Si_bridges": 43, "oxygens_on_one_Si": 10, "O_O_bonds": 0}, "structure_from_the_learned_potentials": {"cell_angstrom": [10.5, 10.5, 29.0], "elements": "Si Si O O Si O Si O O O O O Si O O O Si O O O O Si O O Si O O O O O Si O O O O O O Si O O Si O O O Si O O O O O O Si O Si O O O Si O Si Si O Si Si Si Si Si O Si O Si O O O O Hf O Hf O O Hf O O Hf Hf Hf O Hf Hf O Hf O O O O O O O O Hf Hf O O O Hf Hf O Hf O O O O O Hf O O Hf Hf O O O Hf O O O O O Hf O O O Hf Hf O O O O Hf Hf Hf O O O O O O Lu Nb Lu O Lu O O O O O Nb O O O Lu Lu O O O Lu", "tags": "1110110010101001010011110011100110001110111001110010000001111010000001102221222211111211211112222121222122122211211222111121112111222122112121211111111111111111111111", "positions_angstrom": [[8.622, 8.288, 10.986], [10.068, 4.447, 11.551], [9.658, 7.659, 9.919], [8.092, 8.083, 7.754], [0.133, 2.561, 9.077], [9.408, 8.293, 12.397], [3.524, 4.917, 7.78], [3.116, 3.634, 6.835], [2.835, 0.432, 10.568], [4.098, 6.416, 5.288], [4.071, 4.025, 11.878], [0.769, 2.7, 5.859], [10.124, 6.969, 13.073], [2.774, 8.664, 6.258], [2.64, 6.227, 7.421], [7.678, 1.752, 9.684], [5.498, 5.743, 5.92], [0.218, 3.708, 10.246], [1.29, 6.825, 5.332], [4.812, 10.078, 5.852], [4.924, 9.316, 10.565], [4.412, 5.134, 10.73], [7.298, 4.595, 15.286], [3.01, 3.066, 14.151], [6.309, 0.128, 6.046], [5.06, 5.32, 7.427], [5.261, 7.996, 13.236], [4.182, 6.722, 11.178], [3.532, 4.746, 9.407], [6.863, 2.955, 7.489], [2.055, 2.389, 6.815], [5.16, 1.423, 9.401], [3.119, 9.056, 12.316], [10.346, 6.828, 7.673], [1.585, 2.335, 8.373], [8.13, 5.674, 8.767], [3.953, 1.258, 12.591], [8.711, 0.807, 10.504], [5.691, 2.794, 13.564], [6.619, 6.899, 5.864], [2.791, 0.182, 12.19], [1.475, 0.364, 13.133], [7.41, 7.151, 10.96], [3.594, 10.123, 8.287], [2.75, 7.057, 6.027], [8.482, 4.697, 11.202], [5.998, 5.007, 10.353], [8.217, 9.74, 10.434], [6.418, 1.572, 5.287], [9.166, 7.465, 5.432], [8.809, 1.129, 12.041], [3.431, 10.082, 6.681], [10.021, 4.987, 5.922], [7.791, 7.989, 6.147], [2.642, 0.963, 6.317], [6.151, 4.342, 5.313], [6.517, 0.387, 7.631], [4.419, 8.246, 11.746], [0.755, 7.455, 14.12], [4.197, 0.105, 9.709], [4.11, 2.83, 13.028], [9.66, 3.036, 7.842], [7.486, 5.601, 10.309], [9.029, 7.041, 8.594], [10.364, 6.546, 6.062], [6.956, 3.012, 5.856], [6.589, 1.735, 8.517], [8.534, 3.008, 5.46], [9.867, 3.431, 6.267], [10.228, 3.545, 12.892], [4.341, 8.074, 14.711], [7.341, 9.453, 5.594], [6.045, 7.625, 23.707], [8.437, 9.374, 21.7], [3.237, 0.624, 23.654], [3.052, 2.195, 19.594], [5.716, 2.375, 21.896], [9.854, 0.621, 22.185], [6.044, 0.625, 23.707], [3.188, 9.376, 21.697], [0.238, 7.384, 18.352], [9.349, 5.911, 18.076], [7.062, 7.718, 19.688], [0.352, 0.885, 18.187], [0.077, 4.148, 17.785], [7.188, 9.374, 23.284], [1.863, 7.912, 19.468], [8.106, 2.484, 19.581], [4.603, 7.625, 22.18], [9.522, 4.098, 19.941], [3.218, 9.416, 19.606], [9.62, 0.604, 20.01], [9.683, 9.511, 17.846], [5.716, 5.874, 21.895], [3.187, 2.376, 21.698], [0.795, 0.621, 23.71], [3.187, 5.878, 21.698], [6.578, 0.795, 16.043], [8.485, 4.126, 23.659], [8.015, 5.84, 19.58], [1.94, 5.872, 23.285], [6.044, 4.126, 23.709], [0.465, 9.373, 21.897], [4.395, 0.643, 20.078], [7.19, 5.874, 23.285], [1.94, 2.372, 23.285], [9.627, 7.732, 20.008], [7.189, 2.374, 23.285], [0.795, 4.123, 23.713], [3.235, 4.124, 23.653], [8.418, 2.311, 14.779], [4.387, 7.667, 20.055], [8.437, 2.376, 21.701], [5.655, 7.645, 18.104], [6.732, 5.934, 17.912], [3.237, 7.625, 23.656], [9.852, 7.622, 22.185], [4.604, 4.126, 22.181], [1.472, 2.78, 18.482], [6.909, 4.176, 19.869], [4.06, 1.968, 17.909], [3.021, 6.074, 19.587], [0.465, 5.872, 21.898], [6.737, 2.483, 18.018], [0.072, 5.598, 15.999], [7.046, 9.4, 17.793], [0.464, 2.373, 21.9], [5.759, 0.674, 18.057], [3.911, 4.123, 19.866], [0.411, 3.14, 16.013], [0.796, 7.622, 23.71], [1.941, 9.371, 23.284], [9.852, 4.122, 22.186], [9.414, 2.347, 17.996], [8.486, 7.625, 23.66], [8.486, 0.623, 23.658], [4.455, 9.434, 18.045], [8.275, 9.435, 19.554], [4.604, 0.626, 22.182], [8.249, 9.949, 16.114], [5.715, 9.375, 21.894], [7.059, 0.603, 19.667], [8.437, 5.876, 21.7], [4.194, 6.17, 18.038], [5.427, 7.614, 15.861], [0.216, 5.914, 11.937], [7.013, 6.666, 14.636], [6.546, 2.753, 15.216], [2.61, 2.668, 16.147], [8.907, 6.129, 13.75], [9.404, 4.24, 14.773], [10.123, 1.158, 9.73], [2.51, 4.819, 16.469], [3.558, 9.416, 14.998], [5.063, 3.407, 16.132], [9.87, 10.394, 15.07], [1.818, 6.292, 15.652], [3.324, 6.79, 14.557], [1.564, 0.598, 16.621], [1.527, 7.839, 16.72], [10.052, 1.431, 13.573], [1.44, 9.57, 15.072], [1.268, 5.602, 18.73], [1.85, 0.43, 19.49], [8.027, 8.26, 15.357], [5.439, 4.229, 18.12]]}, "structure_after_r2SCAN": {"cell_angstrom": [10.5, 10.5, 29.0], "elements": "Si Si O O Si O Si O O O O O Si O O O Si O O O O Si O O Si O O O O O Si O O O O O O Si O O Si O O O Si O O O O O O Si O Si O O O Si O Si Si O Si Si Si Si Si O Si O Si O O O O Hf O Hf O O Hf O O Hf Hf Hf O Hf Hf O Hf O O O O O O O O Hf Hf O O O Hf Hf O Hf O O O O O Hf O O Hf Hf O O O Hf O O O O O Hf O O O Hf Hf O O O O Hf Hf Hf O O O O O O Lu Nb Lu O Lu O O O O O Nb O O O Lu Lu O O O Lu", "tags": "1110110010101001010011110011100110001110111001110010000001111010000001102221222211111211211112222121222122122211211222111121112111222122112121211111111111111111111111", "positions_angstrom": [[8.647, 8.35, 10.941], [10.02, 4.502, 11.47], [9.676, 7.75, 9.858], [8.092, 8.083, 7.754], [0.128, 2.542, 9.059], [9.54, 8.418, 12.3], [3.524, 4.917, 7.78], [3.116, 3.634, 6.835], [2.904, 0.695, 10.506], [4.098, 6.416, 5.288], [4.056, 4.27, 11.862], [0.769, 2.7, 5.859], [10.222, 7.056, 12.882], [2.774, 8.664, 6.258], [2.64, 6.227, 7.421], [7.662, 1.779, 9.689], [5.498, 5.743, 5.92], [0.191, 3.671, 10.249], [1.29, 6.825, 5.332], [4.812, 10.078, 5.852], [4.959, 9.496, 10.463], [4.395, 5.342, 10.693], [7.746, 4.986, 15.571], [3.213, 3.19, 14.114], [6.309, 0.128, 6.046], [5.06, 5.32, 7.427], [5.377, 8.431, 13.053], [4.186, 6.932, 11.146], [3.507, 4.854, 9.411], [6.863, 2.955, 7.489], [2.055, 2.389, 6.815], [5.137, 1.556, 9.308], [3.166, 9.33, 12.238], [10.346, 6.828, 7.673], [1.585, 2.335, 8.373], [8.13, 5.674, 8.767], [4.242, 1.509, 12.466], [8.692, 0.824, 10.477], [5.874, 3.273, 13.499], [6.619, 6.899, 5.864], [3.007, 0.473, 12.112], [1.726, 0.816, 13.063], [7.479, 7.184, 10.955], [3.594, 10.123, 8.287], [2.75, 7.057, 6.027], [8.422, 4.672, 11.194], [5.964, 5.143, 10.32], [8.166, 9.781, 10.418], [6.418, 1.572, 5.287], [9.166, 7.465, 5.432], [8.819, 1.187, 12.007], [3.431, 10.082, 6.681], [10.021, 4.987, 5.922], [7.791, 7.989, 6.147], [2.642, 0.963, 6.317], [6.151, 4.342, 5.313], [6.517, 0.387, 7.631], [4.452, 8.479, 11.665], [1.099, 7.372, 13.7], [4.211, 0.239, 9.632], [4.314, 3.072, 12.951], [9.66, 3.036, 7.842], [7.474, 5.646, 10.306], [9.029, 7.041, 8.594], [10.364, 6.546, 6.062], [6.956, 3.012, 5.856], [6.589, 1.735, 8.517], [8.534, 3.008, 5.46], [9.867, 3.431, 6.267], [10.284, 3.737, 12.887], [4.754, 8.672, 14.577], [7.341, 9.453, 5.594], [6.279, 8.831, 23.578], [8.671, 10.58, 21.571], [3.471, 1.83, 23.526], [3.268, 3.359, 19.532], [5.95, 3.581, 21.767], [10.088, 1.827, 22.056], [6.278, 1.831, 23.579], [3.422, 10.582, 21.569], [0.45, 8.623, 18.194], [9.602, 7.152, 17.876], [7.292, 8.799, 19.491], [0.627, 2.137, 17.989], [0.386, 5.296, 17.742], [7.422, 10.58, 23.156], [2.136, 9.121, 19.182], [8.31, 3.627, 19.458], [4.837, 8.831, 22.052], [9.745, 5.351, 19.846], [3.43, 10.601, 19.47], [9.844, 1.836, 19.866], [9.954, 10.69, 17.788], [5.95, 7.08, 21.766], [3.421, 3.582, 21.569], [1.029, 1.827, 23.582], [3.421, 7.084, 21.57], [6.451, 1.682, 16.054], [8.719, 5.332, 23.53], [8.303, 6.984, 19.434], [2.174, 7.078, 23.157], [6.278, 5.332, 23.58], [0.699, 10.579, 21.769], [4.655, 1.788, 19.954], [7.424, 7.08, 23.157], [2.174, 3.578, 23.156], [9.864, 8.901, 19.896], [7.423, 3.58, 23.157], [1.029, 5.329, 23.584], [3.469, 5.33, 23.525], [8.564, 2.533, 14.858], [4.599, 8.832, 19.938], [8.671, 3.582, 21.572], [5.91, 8.772, 17.927], [7.044, 7.002, 17.642], [3.471, 8.831, 23.528], [10.086, 8.828, 22.057], [4.838, 5.332, 22.052], [1.628, 3.94, 18.621], [7.118, 5.343, 19.655], [4.319, 3.163, 17.884], [3.28, 7.24, 19.446], [0.699, 7.079, 21.77], [6.951, 3.52, 17.87], [0.126, 6.186, 15.884], [7.338, 10.569, 17.739], [0.698, 3.579, 21.772], [5.963, 1.753, 18.091], [4.158, 5.312, 19.754], [0.756, 3.639, 16.224], [1.03, 8.828, 23.581], [2.175, 10.577, 23.156], [10.086, 5.328, 22.058], [9.57, 3.618, 17.916], [8.72, 8.831, 23.531], [8.72, 1.829, 23.529], [4.714, 10.509, 17.927], [8.56, 10.623, 19.442], [4.838, 1.832, 22.054], [8.557, 11.022, 16.01], [5.949, 10.581, 21.766], [7.305, 1.747, 19.65], [8.671, 7.083, 21.572], [4.482, 7.279, 17.906], [5.923, 8.394, 15.712], [0.136, 5.99, 11.708], [7.855, 7.261, 15.491], [6.627, 3.439, 15.229], [2.967, 3.533, 16.116], [9.112, 6.386, 13.832], [9.699, 4.445, 14.864], [10.116, 1.129, 9.697], [2.472, 5.621, 16.452], [4.012, 10.049, 14.849], [5.167, 4.362, 15.91], [10.421, 11.141, 15.207], [1.884, 7.086, 15.438], [3.625, 7.469, 14.81], [2.147, 1.488, 16.778], [1.46, 8.734, 16.34], [10.203, 1.637, 13.347], [2.039, 10.613, 15.194], [1.488, 6.827, 18.652], [2.085, 1.611, 19.418], [8.493, 9.242, 15.431], [5.63, 5.275, 17.92]]}, "run_times": ["melt and quench of 2 cells with the learned potential PET-MAD, 64 runs (166 atoms): 3,004 to 6,030 s each on 4 vCPUs (AMD EPYC).", "r²SCAN relaxation, 127 runs (166 atoms): 113 to 1,209 s each on 16 vCPUs (AMD EPYC, Intel Xeon).", "HSE06 single point, 4 runs (166 atoms): 428 to 587 s each on 16 vCPUs (AMD EPYC)."]}